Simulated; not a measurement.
{"formula": "CsSmGeSe4", "space_group": "P2_12_12_1", "property": "an insulator's quasiparticle gap, as photoemission measures it", "method": {"name": "G₀W₀, starting from the crystal as relaxed in r²SCAN+rVV10", "program": "dft", "settings": {"start": "PBE"}, "as_run": ["G₀W₀ from PBE, by the DFT code, on the structure that r²SCAN+rVV10 relaxed in the DFT code, with the screening's full dependence on frequency and without spin–orbit coupling or phonons."], "by_quantity": ["band gap, least direct gap: G₀W₀ from PBE"], "in_general": "One step of many-body perturbation theory corrects a starting functional's band edges for screened exchange and correlation. Excitons, phonons and spin–orbit coupling, which usually lower absorption edges, are left out. Started from r²SCAN it averaged 0.1 eV above 24 simple solids' measured gaps, and started from HSE06 0.3, scattering by 0.2. From r²SCAN, shallow filled d levels left gaps too narrow, by 1.4 eV in CuCl and 0.5 in ZnO, probably partly because our basis is incomplete. The DFT code calculates the quasiparticle levels. Our own scripts extrapolate them in plane waves and k-points, interpolate the corrections onto the crystal's denser bands, and for heavy atoms may estimate spin–orbit coupling from its effect in r²SCAN.", "caveats": ["One step of GW depends on its start. From PBE it usually leaves gaps too narrow, most with shallow filled d levels, or where it more than doubles PBE's gap.", "Our PAW files hold the 4f electrons of Sm in the core, as those of a trivalent ion, so its 4f moments and levels are left out unless a method treats that shell by name."]}, "notes": ["G₀W₀ from PBE, by the DFT code, on the structure that r²SCAN+rVV10 relaxed in the DFT code, with the screening's full dependence on frequency and without spin–orbit coupling or phonons.", "The 4f electrons of Sm are held in the core, so this is the gap between the other bands, and any 4f level inside it is missed. There is no harder PAW file with that core, so every run has the usual one for Sm."], "caution": "Some of these results are doubtful; see the notes after them.", "values": {"band_gap_by_G₀W₀_from_PBE_in_eV": 2.97, "least_direct_gap_by_G₀W₀_from_PBE_in_eV": 3.04, "excess_of_the_least_direct_gap_over_the_band_gap_by_G₀W₀_from_PBE_in_eV": 0.06}, "structure": {"cell": {"a": 6.713, "b": 7.075, "c": 18.255}, "sites": [["Cs", "4a", -0.0012, 0.0085, 0.0304], ["Sm", "4a", 0.2066, 0.5165, 0.7265], ["Ge", "4a", 0.2113, 0.0186, 0.336], ["Se", "4a", 0.0541, 0.7385, 0.8568], ["Se", "4a", 0.0636, 0.5154, 0.0867], ["Se", "4a", 0.0953, 0.2574, 0.8498], ["Se", "4a", 0.1037, 0.0812, 0.2161]], "relaxed_in": "r²SCAN+rVV10", "starting_structure": "a measured one from the Crystallography Open Database"}, "notes_on_the_results": {"notes": ["Band gap by G₀W₀: 2.97 eV, indirect, from Γ to the zone-boundary point k = (0.5, 0, 0). The least direct gap is 3.04 eV, at Γ. Here k is in the reciprocal axes of the conventional cell.", "In PBE, G₀W₀'s two edge states lie 1.73 eV apart. With bare exact exchange in place of PBE's exchange and correlation they would lie 8.0 eV apart, so screening takes back 5.0 eV. The quasiparticles' weights Z are 0.76 at the top and 0.78 at the bottom.", "Convergence: 9 k-points, with the screening and the empty bands cut off at 100 eV, give an unconverged 2.89 eV. Extrapolating the mesh, from 4 and 9 points, changes that by −0.02 eV. Extrapolating the basis, by runs with harder PAW files and cutoffs of up to 260 eV on a coarser mesh, and by a remainder that is fitted to higher cutoffs in small cells, changes it by +0.10 eV. An edge lies between the mesh's points, where the correction is interpolated. The numerical error is about ±0.06 eV, mostly from the basis."], "on_the_method": {"caveats": ["An edge lies between the mesh's points, where the correction is interpolated. The numerical error is about ±0.06 eV, mostly from the basis."], "uncertainty_of_the_calculation": {"band gap": "0.06 eV"}}}, "run_times": {"this_calculation": ["G₀W₀@PBE quasiparticle energies with their ground state, 3 runs (28 atoms): from 9.1 min (2 k-points, 2,165 bands, 100 eV screening cutoff) to 26 min (4 k-points, 2,165 bands, 100 eV screening cutoff) on 16 vCPUs, summing to 52 min.", "G₀W₀@PBE quasiparticle energies with their ground state, 3 runs (28 atoms): from 18 min (2 k-points, 4,369 bands, 165 eV screening cutoff) to 85 min (2 k-points, 8,450 bands, 260 eV screening cutoff) on 60 vCPUs (AMD EPYC), summing to 2.1 h.", "r²SCAN+rVV10 single point with band energies (28 atoms, 12 k-points, bands at 4 k-points): 22 s on 16 vCPUs (Intel Xeon).", "Together these used 140 vCPU-hours."]}}